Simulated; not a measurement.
{"formula": "BiCrSe2", "space_group": "P2_1/m", "property": "magnetic ground state among collinear orders", "method": {"name": "r²SCAN+rVV10", "program": "dft", "known_error": "On metals of V to Ni other than oxides and halides in our tests, it told rightly whether a magnet has a net moment or is an antiferromagnet in 82 of 96, made strong magnets' net moments 14% too large on average, and gave moments to 13 of 22 that have no magnetic order. Its competing phases and elements may have used any of our builds. Put on one zero, their energies agreed within 0.13 meV per atom in nine of ten, but about one magnetic run in fifty ended in another state."}, "notes": ["The moments are spins alone, and a site's is that within a sphere whose radius is about 0.4 of its atom's shortest bond.", "A label such as Se2 counts that element's sites, in the structure's order.", "The values with spin–orbit coupling rest on a further run, with no atom moved and the spins started along c. All the others leave it out.", "Plain r²SCAN's moments in the antiferromagnetic metals that we tested were about right where the measured ones are large, but 1 to 2 μB too high where those are about 2 μB or less. Plain r²SCAN also gives moments, small or large, to many metals that have no magnetic order.", "Without a U, r²SCAN+rVV10 can turn an insulating sulfide or selenide with moments into a metal, as r²SCAN did GaV₄S₈ in our tests, though most such metals had no gap in HSE06 either."], "caution": "Some of these results are doubtful; see the notes after them.", "structure": {"cell": {"a": 6.226, "b": 3.633, "c": 8.827, "beta": 103.57}, "sites": [["Bi", "2e", 0.2477, 0.25, 0.0028], ["Cr", "2e", 0.7536, 0.25, 0.4983], ["Se", "2e", 0.1396, 0.25, 0.6652], ["Se", "2e", 0.3616, 0.25, 0.3417]], "relaxed_in": "r²SCAN+rVV10", "starting_structure": "a calculated one from the Alexandria database"}, "values": {"magnetic_order": "antiferromagnetic", "kind_of_order_is_decided_in_this_method": false, "net_moment_μB_per_formula_unit": 0.0, "site_moments_μB": {"Cr": [2.81, -2.81], "Se2": [0.09, -0.09]}, "with_spin_orbit": {"sizes_of_spin_moments_μB": {"Cr": 2.81}}, "without_it_on_the_same_k_points": {"sizes_of_spin_moments_μB": {"Cr": 2.81}}, "list_of_orders_from_another_structure_or_filling": [{"order": "spins opposed in none of the Cr–Cr pairs at 3.61 Å and all at 8.83 Å", "energy_meV_per_magnetic_atom": -5.9}, {"order": "parallel spins", "energy_meV_per_magnetic_atom": 0}, {"order": "the ground state's order (spins opposed in 1/3 of the Cr–Cr pairs at 3.61 Å and all at 8.83 Å)", "energy_meV_per_magnetic_atom": 2.6}, {"order": "spins opposed in 2/3 of the Cr–Cr pairs at 3.61 Å and none at 8.83 Å", "energy_meV_per_magnetic_atom": 18.6}]}, "ground_state": {"method": "r²SCAN+rVV10", "program": "dft", "energy_above_hull_meV_per_atom": 17}, "notes_on_the_results": {"notes": ["By their coarse meshes of k-points, the list's energies can be several meV off.", "The runs in the list of orders had another structure, spin state or filling of the orbitals than the ground state, so their energies don't measure the coupling of its spins.", "The crystal's relaxation began in space group P3m1 with 4 atoms in the primitive cell, and didn't keep that symmetry.", "The magnetic order is undecided, since the lowest states are too close to rank with confidence. One of them has a net moment of 3.0 μB per formula unit, and the values are for another. Spins are opposed in all of the Cr–Cr pairs at 3.56 Å and in none at 3.63 Å. The spins form (1 0 −1) layers 2.9 Å apart, two up and two down.", "This is the lowest state found from 13 collinear starts. The list's distances and energies, per Cr, are from rougher runs with fewer k-points, on one structure from earlier in the search, far from the final one. With the two compared states relaxed and with the full k-points, this state lies 1.0 meV per Cr below parallel spins. The order that is lowest in the list ends 107 meV per Cr above this one. It seems to lack the change of structure that this one has. So that difference may be no coupling of the spins, and the pattern of the opposed spins is in doubt.", "Parallel spins gain 108 meV per Cr by a distortion that changes the crystal's symmetry, to which an opposed order led, and the comparison allows for that.", "Spin–orbit coupling takes the ground state's density of states at the Fermi level from 0.15 to 0.19 per eV per atom."]}}